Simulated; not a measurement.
{"formula": "FeNi5Cu2", "space_group": "I4/mmm", "property": "magnetocrystalline anisotropy and orbital moments", "method": {"name": "r²SCAN with spin–orbit coupling, in the projected form, by second variation, summed by tetrahedra", "program": "dft", "known_error": "On 20 ferromagnetic metals in our tests, given their measured structures and orders, it had the measured easy direction for 16 and the anisotropy constant within a factor of two for 10, but another order can reverse its sign. r²SCAN has no unique form for spins that can tilt. On 60 random magnets with small cells, in the DFT code but with smearing, older PAW data and coarser k-meshes, the spin–orbit part in its multicollinear form, which we trust less, differed from the projected form's by a median of 21%, and had the other sign for 6. In the projected form, second variation came within 10% of self-consistent runs for 56 of the 58 of those that had both."}, "notes": ["The anisotropy is for 0 K, and includes the dipolar energy. We haven't tested the orbital moments against measurements.", "An element's sites are numbered as they come in the structure.", "The remaining notes are on the crystal's structure and ground state.", "r²SCAN puts the magnetic metals Cr, Fe and Co too low in energy beside many of their compounds, so one that has been made can seem unstable, most of all where that element is among its competing phases.", "r²SCAN can give a metal moments that are too large, or that the real one lacks, and can choose the wrong order."], "values": {"anisotropy_constant_MJ_per_m3": -0.56, "anisotropy_energy_meV_per_magnetic_atom": -0.051, "easy_plane_at_right_angles_to": "c", "direction_is_clear_of_the_k_point_error": true, "field_that_turns_it_out_of_the_plane_T": 1.7, "spin_magnetisation_T": 0.85, "orbital_moments_μB": {"spins along c": {"Fe": 0.048, "Ni1": 0.045, "Ni2": 0.041}, "spins along a": {"Fe": 0.052, "Ni1": 0.042, "Ni2": 0.045}}}, "structure": {"cell": {"a": 3.552, "c": 13.81}, "sites": [["Fe", "2a", 0, 0, 0], ["Ni", "2b", 0, 0, 0.5], ["Ni", "8g", 0, 0.5, 0.1226], ["Cu", "4e", 0, 0, 0.2505]], "relaxed_in": "r²SCAN", "starting_structure": "a calculated one from the Alexandria database"}, "ground_state": {"method": "r²SCAN", "program": "dft", "energy_above_hull_meV_per_atom": 32, "magnetic_order": "ferromagnetic"}, "notes_on_the_results": {"notes": ["Spin–orbit coupling is added to the collinear state by second variation. In r²SCAN the spin moments within atomic spheres are Fe 3.14, Ni1 0.86, Ni2 0.69 μB. The magnetic atoms are taken to be those of Fe, Ni1 and Ni2.", "The spins lie in the plane at right angles to c. Along c they cost 0.051 meV per magnetic atom more, so K = −0.56 MJ/m³, to within about 0.01 from the k-points and how they are summed.", "In meV per magnetic atom, the energy along a less that along c is made of −0.0384 from spin–orbit coupling in second variation with smearing, −0.0007 from removing the smearing and −0.0119 from the dipolar fields between the atoms (without a sample's shape). Half the change in each element's spin–orbit energy is Fe −0.0247, Ni −0.0223, Cu +0.0088. That splits what two elements cause together equally between them, and would add up to the first part if second order were exact.", "Orbital moments are means over a site's atoms, projected on orthogonalised (Löwdin) atomic orbitals, in second variation, and positive where parallel to the atom's spin.", "As a magnet it has no easy axis, and so no magnetic hardness.", "The dipolar part is summed over the spin density of the run without spin–orbit coupling. It leaves out each atom's field on itself, taking an atom to be all the points that lie nearest to it.", "In its projected form, r²SCAN sees the spin density only along the direction that is being tested, so a tilt of the spins away from that direction has no exchange field.", "The finest k-mesh has 4,096 points. The directions' energies are summed on it by tetrahedra, which have no smearing but converge more slowly with the k-mesh. The density, the spin and orbital moments and the elements' shares have a Gaussian smearing of 0.1 eV. The PAW data and the cutoff, of 561 eV, are the defaults of the DFT code."]}, "run_times": {"this_property": ["r²SCAN single point (8 atoms, 512 k-points, spin-polarised): 26 s on 4 vCPUs (Intel Xeon).", "NumPy and SciPy, dipolar sum over the spin density: 5 s on 4 vCPUs (Intel Xeon).", "r²SCAN single point with force-theorem magnetic anisotropy, continued from the converged state, 2 runs (8 atoms, 512 k-points, spin-polarised): 87 s and 3.9 min (4,096-point k-mesh for the non-self-consistent bands) on 4 vCPUs (Intel Xeon).", "Together these used 23 vCPU-minutes."]}}